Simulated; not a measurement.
{"formula": "Ni3Bi2", "space_group": "Ibam", "property": "relaxed structure and formation energy", "method": {"name": "r²SCAN", "program": "dft", "known_error": "On layered and molecular crystals in our tests, it missed measured formation enthalpies by 0.09 eV per atom on average, and without dispersion forces made volumes 4% too large. Its competing phases and elements may have used any of our builds. Put on one zero, their energies agreed within 0.13 meV per atom in nine of ten, but about one magnetic run in fifty ended in another state."}, "notes": ["The hull is built from a list of measured and predicted phases of these elements, in the same method. Most of those were relaxed by a learned potential and then loosely by DFT, which in a few left the potential's cell as it was.", "In our tests the cohesive energies of 22 transition metals missed by 0.4 eV per atom on average, and a compound carries its elements' errors in proportion.", "Without spin–orbit coupling, which lowers free atoms of Tl, Pb, Bi and Po, the cohesive energy is too high.", "The states at the Fermi level are averaged over about 0.1 eV.", "A label such as Ni1 counts that element's sites, in the structure's order.", "The formation energy is relative to ferromagnetic fcc Ni and rhombohedral Bi.", "Our list of phases has no other structure of this formula, so none was compared."], "caution": "Some of these results are doubtful; see the notes after them.", "values": {"formation_energy_eV_per_atom": 0.11, "energy_above_hull_meV_per_atom": 110, "cohesive_energy_eV_per_atom": 3.59, "band_gap_eV": 0.0, "states_at_fermi_level_per_eV_per_atom": 0.89, "unenhanced_sommerfeld_coefficient_mJ_per_K2_per_mol_of_atoms": 2.09, "density_g_per_cm3": 10.05, "volume_Å3_per_atom": 19.64, "magnetic_order": "none", "formation_energy_with_spin_orbit_eV_per_atom": 0.149, "band_gap_with_spin_orbit_eV": 0.0, "states_at_fermi_level_with_spin_orbit_per_eV_per_atom": 0.94, "dimensions_of_bonding": 2, "is_polar": false, "nearest_neighbours_Å": {"Ni–Ni": 2.22, "Ni–Bi": 2.65}, "neighbours": {"Ni1": "6 Ni (2 at 2.22 and 4 at 2.48 Å) and 4 Bi at 2.77 Å", "Ni2": "7 Ni at 2.34 to 2.85 Å and 4 Bi (2 at 2.65, 1 at 2.72 and 1 at 2.90 Å)", "Bi": "6 Ni at 2.65 to 2.90 Å"}, "shortest_distances_of_other_pairs_Å": {"Bi–Bi": 3.68}, "lowest_mixture_of_other_formulas": [{"formula": "Ni", "share_of_atoms": 0.6}, {"formula": "Bi", "share_of_atoms": 0.4}], "energy_above_that_mixture_meV_per_atom": 110}, "structure": {"cell": {"a": 5.933, "b": 14.883, "c": 4.448}, "sites": [["Ni", "4a", 0, 0, 0.25], ["Ni", "8j", 0.1495, 0.4486, 0], ["Bi", "8j", 0.2472, 0.139, 0]], "relaxed_in": "r²SCAN", "before_relaxation": {"source": "a guess, made by putting other elements into a known structure and scaling its cell", "space_group": "Ibam", "cell": {"a": 6.246, "b": 10.715, "c": 5.093}, "sites": [["Ni", "4a", 0, 0, 0.25], ["Ni", "8j", 0.143, 0.4042, 0], ["Bi", "8j", 0.2445, 0.1563, 0]]}}, "notes_on_the_results": {"notes": ["DFT reaches this structure both by itself and after a learned potential has taken the relaxation's first steps. No distortion of lower symmetry was looked for, except any that an order of spins or orbitals brings, so the crystal may be unstable against one.", "The values with spin–orbit coupling rest on a further run, with no atom moved. All the others leave it out. In our tests on four compounds of Pb, formation energies lay 0.12 eV per atom below measured enthalpies on average without the coupling, and 0.03 below with it. The coupling's change in the states at the Fermi level is only rough, above all near a band's edge, since its tetrahedra aren't corrected for the bands' curvature.", "The crystal's relaxation moved far from the starting structure.", "The strongest bonds, judged by their lengths, form layers, and the shortest contact between those is Bi–Bi at 3.98 Å.", "No lower state came from starting with parallel or opposed spins. The first, coarse run had moments, which died in the relaxation."]}, "run_times": {"relaxation_and_ground_state": ["The learned potential PET-OMat, first guess at the structure, which DFT may not use (10 atoms): 11 s on 4 vCPUs (AMD EPYC).", "r²SCAN single point, 7 runs (10 atoms): from 12 s (200 k-points, light settings) to 29 s (200 k-points, spin-polarised, light settings) on 4 vCPUs (AMD EPYC), summing to 2.3 min.", "r²SCAN single point, 4 runs (spin-polarised, light settings): from 14 s (20 atoms, 100 k-points) to 23 s (10 atoms, 200 k-points) on 16 vCPUs (AMD EPYC), summing to 67 s.", "r²SCAN relaxation, 3 runs (10 atoms): from 16 s (480 k-points, 4 steps) to 29 s (200 k-points, spin-polarised, 8 steps) on 16 vCPUs (AMD EPYC), summing to 67 s.", "r²SCAN relaxation, 2 runs (10 atoms): 16 s (72 k-points, 4 steps) and 41 s (96 k-points, 15 steps) on 4 vCPUs (AMD EPYC).", "r²SCAN single point with band energies (10 atoms, 240 k-points, bands at 220 k-points): 13 s on 16 vCPUs (AMD EPYC).", "r²SCAN single point with density of states (10 atoms, 135 k-points, 1,080-point k-mesh for the density of states): 12 s on 16 vCPUs (AMD EPYC).", "r²SCAN+SOC single point with density of states (10 atoms, 135 k-points, 1,080-point k-mesh for the density of states): 37 s on 16 vCPUs (AMD EPYC).", "Together these used 66 vCPU-minutes."]}}